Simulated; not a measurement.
{"formula": "Y3ScGe2C", "space_group": "Immm", "property": "relaxed structure and formation energy", "method": {"name": "r²SCAN", "program": "dft", "known_error": "On alloys and other crystals with few anions or none in our tests, it missed measured formation enthalpies by 0.05 eV per atom and volumes by 1.5% on average. Its competing phases and elements may have used any of our builds. Put on one zero, their energies agreed within 0.13 meV per atom in nine of ten, but about one magnetic run in fifty ended in another state."}, "notes": ["A learned potential took the relaxation's first steps, and DFT finished it. No distortion of lower symmetry was looked for, except any that an order of spins or orbitals brings, so the crystal may be unstable against one.", "The hull is built from a list of measured and predicted phases of these elements, in the same method. Most of those were relaxed by a learned potential and then loosely by DFT, which in a few left the potential's cell as it was.", "In our tests the cohesive energies of 22 transition metals missed by 0.4 eV per atom on average, and a compound carries its elements' errors in proportion.", "The states at the Fermi level are averaged over about 0.1 eV.", "A label such as Y1 counts that element's sites, in the structure's order.", "Our list of phases has no other structure of this formula, so none was compared."], "structure": {"cell": {"a": 4.434, "b": 4.639, "c": 15.172}, "sites": [["Y", "2a", 0, 0, 0], ["Y", "4j", 0.5, 0, 0.3334], ["Sc", "2c", 0.5, 0.5, 0], ["Ge", "4j", 0.5, 0, 0.1367], ["C", "2d", 0.5, 0, 0.5]], "relaxed_in": "r²SCAN", "before_relaxation": {"source": "a calculated one from the Alexandria database", "space_group": "Immm", "cell": {"a": 4.447, "b": 4.656, "c": 15.218}, "sites": [["Y", "2a", 0, 0, 0], ["Y", "4j", 0.5, 0, 0.3335], ["Sc", "2c", 0.5, 0.5, 0], ["Ge", "4j", 0.5, 0, 0.1365], ["C", "2d", 0.5, 0, 0.5]]}}, "values": {"formation_energy_eV_per_atom": -0.89, "energy_above_hull_meV_per_atom": 33, "cohesive_energy_eV_per_atom": 5.43, "band_gap_eV": 0.0, "states_at_fermi_level_per_eV_per_atom": 0.07, "unenhanced_sommerfeld_coefficient_mJ_per_K2_per_mol_of_atoms": 0.16, "density_g_per_cm3": 4.99, "volume_Å3_per_atom": 22.29, "magnetic_order": "none", "dimensions_of_bonding": 3, "is_polar": false, "nearest_neighbours_Å": {"Sc–C": 2.22, "Y–C": 2.32, "Y–Ge": 2.98}, "neighbours": {"Y1": "2 C at 2.32 Å (180° apart), 4 Ge at 3.04 Å, 4 Sc at 3.21 Å and 4 Y at 3.43 Å", "Y2": "1 C at 2.53 Å, 5 Ge (1 at 2.98 and 4 at 3.24 Å), 2 Sc at 3.36 Å and 2 Y at 3.43 Å", "Sc": "2 C at 2.22 Å (180° apart), 4 Ge at 3.11 Å and 8 Y (4 at 3.21 and 4 at 3.36 Å)", "Ge": "7 Y (1 at 2.98, 2 at 3.04 and 4 at 3.24 Å) and 2 Sc at 3.11 Å", "C": "2 Sc at 2.22 Å and 4 Y (2 at 2.32 and 2 at 2.53 Å) [CSc₂Y₄ octahedron]"}, "lowest_mixture_of_other_formulas": [{"formula": "Y2Sc2Ge2C", "space_group": "I4/mmm", "share_of_atoms": 0.5, "formation_energy_eV_per_atom": -1.006, "structure_is_from": "Alexandria"}, {"formula": "Y15Ge9C", "space_group": "P6_3mc", "share_of_atoms": 0.397, "formation_energy_eV_per_atom": -0.936, "structure_is_by_analogy": true}, {"formula": "Y3C4", "space_group": "P4/mnc", "share_of_atoms": 0.089, "formation_energy_eV_per_atom": -0.475, "structure_is_from": "the Materials Project"}, {"formula": "Y2C", "space_group": "R-3m", "share_of_atoms": 0.014, "formation_energy_eV_per_atom": -0.418, "structure_is_from": "the Materials Project"}], "energy_above_that_mixture_meV_per_atom": 33}, "notes_on_the_results": {"notes": ["The formation energy is relative to hcp Y (ferromagnetic in r²SCAN, unlike the real metal; the moments lower that metal by about 40 meV per Y atom), hcp Sc (ferromagnetic in r²SCAN, unlike the real metal; the moments lower that metal by about 40 meV per Sc atom), diamond Ge and graphite.", "No lower state came from starting with parallel spins.", "It has no gap, as the valence and conduction bands overlap, by at least 0.32 eV."]}, "run_times": {"relaxation_and_ground_state": ["The learned potential PET-MAD, first guess at the structure, which DFT may not use (7 atoms): 13 s on 4 vCPUs (AMD EPYC).", "r²SCAN single point, 5 runs (7 atoms): from 9 s (240 k-points, light settings) to 19 s (576 k-points) on 4 vCPUs (AMD EPYC), summing to 68 s.", "r²SCAN relaxation (7 atoms, 243 k-points, 5 steps): 10 s on 16 vCPUs (AMD EPYC).", "r²SCAN single point with band energies, 2 runs (7 atoms, 288 k-points): 8 s (bands at 249 k-points) and 16 s (bands at 961 k-points) on 16 vCPUs (AMD EPYC).", "r²SCAN single point with band energies, 2 runs (7 atoms, 288 k-points): 8 s (bands at 38 k-points) and 13 s (bands at 30 k-points) on 4 vCPUs (AMD EPYC).", "Together these used 16 vCPU-minutes."]}}